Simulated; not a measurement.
{"property": "segregation of a dopant, solute or vacancy to a planar fault", "host": "Pt", "host_structure": "fcc", "fault": "coherent twin boundary on (1 1 1)", "guest": "Cr on a site of Pt", "series": ["Guests on sites of Pt at the coherent twin boundary on (1 1 1) in fcc Pt"], "definition": "A segregation energy is that of the cell with the guest at a site, less that with it at the reference, 9.1 Å from the fault's middle. A negative one means that the fault binds the guest.", "method": "r²SCAN, with plane waves and PAW, in a fixed periodic cell of 192 sites, in which the faults lie 18 Å apart and the guest 9.7 Å from its images. The learned potential PET-MAD, which knows no charge, relaxed 15 starts, with the guest or its neighbours pushed off each site. r²SCAN relaxed every atom, from each ideal site, keeping each start's symmetry. The plane waves faded out smoothly about a cutoff of 570 eV, with Gaussian smearing of 0.2 eV, and energies are taken to zero width. It was relaxed on 4×4×1 k-points, and its energy is on 7×7×2. The DFT code's search for lower electronic states ran on each final structure, on the coarser mesh, and included magnetic ones. PBEsol and RPBE repeated the main sites as single points on r²SCAN's structures, at 390 and 390 eV. The structures were scaled by 0.994 for PBEsol and 1.013 for RPBE, which brings the pure host to that functional's own volume. There is no spin–orbit coupling, and no vibration or temperature. Neighbours are listed out to 3.40 Å, or to 1.22 times the nearest one's distance if that is more.", "known_errors": "No segregation energy has been checked directly. The changes that they imply in an intrinsic fault's energy missed their check against four measured alloys of Cu and Ag, with 5 to 10% of solute: all fell, as measured, but the median error was 75% (8 mJ/m²), and the three of Cu fell too far. Wider or longer cells, or denser k-meshes, moved the energies of ten substitutional solutes in nonmagnetic elemental metals by 0.005 eV (5%) on average, and at most by 0.02. Larger cells weren't tried in compounds. A search with three times the starts and no symmetry changed one of 13 cases drawn at random, none of them an interstitial, by over 0.01 eV. That was Ni in TiN, by 0.06, which can leave its site in several directions. A metal's expansion is an estimate, corrected by the finer mesh's stress and a guessed stiffness, and can differ by 0.05 Å from its relaxed structure's.", "segregation_energy_on_the_site_nearest_the_fault's_middle_eV": {"r2SCAN": 0.057, "PBEsol": 0.04, "RPBE": 0.044}, "agreement": "The methods agree on the sign. They span 0.017, or 36% of their mean size.", "lowest_site_near_the_fault": {"height_ang": -4.57, "segregation_energy_eV": {"r2SCAN": -0.024, "PBEsol": -0.026, "RPBE": -0.023}}, "sites": [{"height_ang": 0.0, "segregation_energy_eV": {"r2SCAN": 0.057, "PBEsol": 0.04, "RPBE": 0.044}, "r2SCAN": {"without_the_guest": {"stacking": "hexagonal", "neighbours_ang": "6 Pt at 2.787, 6 Pt at 2.808", "bader_charge_e": -0.01}, "neighbours_ang": "6 Pt at 2.748, 6 Pt at 2.765", "move_off_the_site_ang": 0.0, "bader_charge_e": 1.2, "moment_muB": 3.0, "segregation_on_the_coarser_mesh_eV": 0.046}}, {"height_ang": -2.3, "segregation_energy_eV": {"r2SCAN": -0.014, "PBEsol": -0.005, "RPBE": -0.009}, "r2SCAN": {"without_the_guest": {"stacking": "cubic", "neighbours_ang": "9 Pt at 2.786, 3 Pt at 2.808", "bader_charge_e": 0.0}, "neighbours_ang": "3 Pt at 2.750, 9 Pt at 2.756", "move_off_the_site_ang": 0.02, "bader_charge_e": 1.22, "moment_muB": 2.97, "segregation_on_the_coarser_mesh_eV": -0.015}}, {"height_ang": -4.57, "segregation_energy_eV": {"r2SCAN": -0.024, "PBEsol": -0.026, "RPBE": -0.023}, "r2SCAN": {"without_the_guest": {"stacking": "cubic", "neighbours_ang": "12 Pt at 2.786", "bader_charge_e": 0.0}, "neighbours_ang": "3 Pt at 2.735, 3 Pt at 2.744, 6 Pt at 2.754", "move_off_the_site_ang": 0.01, "bader_charge_e": 1.22, "moment_muB": 2.93, "segregation_on_the_coarser_mesh_eV": -0.027}}, {"height_ang": -6.85, "segregation_energy_eV": {"r2SCAN": -0.01}, "r2SCAN": {"without_the_guest": {"stacking": "cubic", "neighbours_ang": "12 Pt at 2.787", "bader_charge_e": 0.0}, "neighbours_ang": "6 Pt at 2.740, 6 Pt at 2.754", "move_off_the_site_ang": 0.0, "bader_charge_e": 1.22, "moment_muB": 2.94, "segregation_on_the_coarser_mesh_eV": -0.008}}, {"height_ang": -9.12, "role": "the reference", "stands_at_eV": 0.0, "r2SCAN": {"without_the_guest": {"stacking": "cubic", "neighbours_ang": "12 Pt at 2.787", "bader_charge_e": 0.0}, "neighbours_ang": "6 Pt at 2.741, 6 Pt at 2.754", "move_off_the_site_ang": 0.0, "bader_charge_e": 1.22, "moment_muB": 2.94}}], "change_in_the_fault's_energy_for_each_percent_of_those_sites_mJ_per_m2": {"about": "It's an estimate for dilute guests spread at random, with no segregation. One part sums the energies on the 5 atomic planes of Pt nearest the fault, and is uncertain by about 1.2, from the reference alone. The other is from the fault's own stress, as each per cent changes the lattice by −0.04%, taken as alike along all axes.", "r2SCAN": -1.3, "its_parts": {"from_the_sites": -0.5, "from_the_lattice": -0.8}}, "relaxation_volume_at_the_reference_from_the_cell's_pressure_r2SCAN_ang3": -1.8, "clean_fault_r2SCAN": {"energy_mJ_per_m2": 163, "expansion_along_the_normal_ang": 0.04, "volume_for_each_site_ang3": 15.34}, "perfect_crystal_r2SCAN": {"space_group": "Fm-3m (225)", "unstrained_cell_to_which_the_indices_refer": {"a_ang": 3.942, "b_ang": 3.942, "c_ang": 3.942, "alpha": 90.0, "beta": 90.0, "gamma": 90.0}, "bulk_modulus_at_fixed_shape_and_sites_GPa": 271}, "structures_r2SCAN": {"about": "The atoms are those nearest the guest, in Å from it, with z along the fault's normal.", "cell_ang": [[8.361, -4.827, 0.0], [0.0, 9.655, 0.0], [0.0, 0.0, 36.49]], "at_a_height_of_0.0_ang": ["Cr 0.000 0.000 0.000", "Pt 1.369 2.383 0.000", "Pt 2.748 -0.006 0.000", "Pt -1.379 -2.377 0.000", "Pt 1.379 -2.377 0.000", "Pt -2.748 -0.006 0.000", "Pt -1.369 2.383 0.000", "Pt -1.379 0.796 -2.261", "Pt -1.379 0.796 2.261", "Pt 0.000 -1.592 -2.261", "Pt 0.000 -1.592 2.261", "Pt 1.379 0.796 -2.261", "Pt 1.379 0.796 2.261", "Pt -2.800 -1.617 -2.294", "Pt -2.800 -1.617 2.294", "Pt 2.800 -1.617 -2.294", "Pt 2.800 -1.617 2.294", "Pt 0.000 3.233 -2.294", "Pt 0.000 3.233 2.294", "Pt 4.172 2.409 0.000", "Pt 0.000 -4.817 0.000", "Pt -4.172 2.409 0.000", "Pt -1.393 -0.804 -4.545", "Pt -1.393 -0.804 4.545", "Pt 0.000 1.608 -4.545", "Pt 0.000 1.608 4.545", "Pt 1.393 -0.804 -4.545", "Pt 1.393 -0.804 4.545", "Pt 4.171 0.796 -2.296", "Pt 4.171 0.796 2.296"], "at_the_reference": ["Cr 0.000 0.000 0.000", "Pt 1.374 0.793 -2.236", "Pt -1.374 -0.793 2.236", "Pt 1.374 -0.793 2.236", "Pt 0.000 -1.586 -2.236", "Pt 0.000 1.586 2.236", "Pt -1.374 0.793 -2.236", "Pt 1.377 2.385 0.000", "Pt 2.754 0.000 0.000", "Pt -1.377 -2.385 0.000", "Pt 1.377 -2.385 0.000", "Pt -2.754 0.000 0.000", "Pt -1.377 2.385 0.000", "Pt 2.801 1.617 2.271", "Pt -2.801 -1.617 -2.271", "Pt 0.000 -3.234 2.271", "Pt 2.801 -1.617 -2.271", "Pt -2.801 1.617 2.271", "Pt 0.000 3.234 -2.271", "Pt 1.394 0.805 4.524", "Pt -1.394 -0.805 -4.524", "Pt 0.000 -1.610 4.524", "Pt 1.394 -0.805 -4.524", "Pt -1.394 0.805 4.524", "Pt 0.000 1.610 -4.524", "Pt -4.167 -0.794 2.268", "Pt 2.771 3.212 -2.268", "Pt -2.771 -3.212 2.268", "Pt 4.167 0.794 -2.268", "Pt -1.396 -4.006 -2.268"]}, "run_times": ["r²SCAN relaxation of the perfect crystal, in the DFT code (1 atoms): 16 s on 8 vCPUs (AMD EPYC).", "r²SCAN relaxation of a fault, with single points of it and of the perfect crystal, in the DFT code, in which at least one calculation stopped for want of memory (16 atoms): 1,510 s on 16 vCPUs (Intel Xeon).", "a search of a guest's sites and forms on the learned potential PET-MAD (192 atoms): 105 s on 16 vCPUs (AMD EPYC).", "r²SCAN runs of the wide cell without a guest, in the DFT code (192 atoms): 146 s on 16 vCPUs (AMD EPYC 9755).", "r²SCAN runs of the wide cell without a guest, in the DFT code (192 atoms): 38 s on one H100.", "r²SCAN relaxation and single point of a guest at one site, in the DFT code, 5 runs (192 atoms): 102 to 161 s each on one H100.", "PBEsol search for the perfect crystal's volume, in the DFT code (1 atoms): 5 s on 8 vCPUs (AMD EPYC).", "PBEsol single points on r²SCAN's structures, in the DFT code, 2 runs (192 atoms): 992 to 1,131 s each on 16 vCPUs (AMD EPYC, Intel Xeon).", "PBEsol single points on r²SCAN's structures, in the DFT code, 2 runs (192 atoms): 36 to 42 s each on one H100.", "RPBE search for the perfect crystal's volume, in the DFT code (1 atoms): 5 s on 8 vCPUs (AMD EPYC).", "RPBE single points on r²SCAN's structures, in the DFT code, 2 runs (192 atoms): 907 to 1,584 s each on 16 vCPUs (Intel Xeon).", "RPBE single points on r²SCAN's structures, in the DFT code, 2 runs (192 atoms): 39 s each on one H100."]}